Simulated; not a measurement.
{"fragment": "TiF", "formula": "TiF", "covered_by": "Al*, 24 in the cell, or 17.5 a nm²", "face": "γ-TiAl(110)", "about": "Part of a network of reactions for the thermal atomic layer deposition of TiAl on itself. The slab was cut from the crystal at rev-vdW-DF2's lattice (a = 2.808, c = 4.064 Å), and is 8.4 Å thick, with its lowest 57% of atoms held and Al outermost. Its indices are those of the usual four-atom cell, whose a is √2 times that one. In rev-vdW-DF2 it had the lowest surface energy, by only 1 to 3%, of 8 endings of 5 low-index faces that aren't polar, each in its smallest cell, at chemical potentials midway between those of the film's equilibria with its two neighbouring solids. In rev-vdW-DF2's tests of this slab with Cl, CO and an adatom, a finer k-mesh than the energies' moved an energy of adsorption by up to 0.02 eV (1.3%), a wider cell (where the site was the same) by 0.02 eV (1.4%), and more held layers by 0.09 eV (6.0%), where the percentages are of those energies' mean size. The film is taken to be this form of the crystal, though it may grow in another, or be amorphous. The clean slab has no moment in rev-vdW-DF2, but r²SCAN+rVV10 has a magnetic state that is 5 meV an atom lower, which isn't used.", "method": "Plane-wave PAW DFT in our DFT code. rev-vdW-DF2 made the structures and vibrations, from starts that learned potentials proposed, and r²SCAN+rVV10, optB88-vdW and RPBE are single points on those structures. optB88-vdW is close kin to rev-vdW-DF2, so their agreement shows little. RPBE has no dispersion, so it binds large fragments too weakly, to the slab and to each other. A star marks what is adsorbed. Energies are electronic, with no zero-point energy unless they say so. PET-MAD ran with D3 dispersion. The slab is Al48Ti36, with its lowest 48 atoms held, in a cell of 1.37 nm² by 27.5 Å, with a dipole correction. Its k-mesh is 2×2 shifted for structures and 3×3 for energies, which are extrapolated from a Gaussian smearing of 0.2 eV. Each energy had a search for lower electronic states. rev-vdW-DF2's also tested for a magnet, and the other methods have spin only where it found one. In a bond or a structure the slab's atoms are marked (s) and the layer's (l), and z is from the slab's highest atom under the layer alone. Atoms count as bonded within 1.22 times the sum of their covalent radii plus 0.1 Å, and hollows of different stacking aren't told apart. Wavenumbers are with the slab held still, so by the reduced mass the stretch of a bond to one of its atoms is too low, by up to about half where that atom is much the lighter. The layer is held still too, so the stretch of a heavy atom's bond to one of its light atoms can be several times too low. The layer serves as the surface. Its atoms stay near their places in the lowest arrangement found in which all touch the slab, and none of the slab's moves by over about 1.8 Å. Each energy is taken against that layer alone. Whatever the equation names is added to the whole layer. Whether such a layer would form, or last at a process's temperature, isn't tested here.", "the_layer_alone_in_rev-vdW-DF2": {"copies_by_their_bonds": {"Al to 4 Al and 1 Ti": 12, "Al to 1 Al": 12}, "contacts_of_bonding_length_between_copies": {"Al–Al": 72}}, "known_errors": ["Against 9 binding energies of H, O and small molecules on Ru, Rh and Ir, derived from measurements, the mean absolute error was 0.33 eV (29% of the mean size) in rev-vdW-DF2, 0.49 (43%) in r²SCAN+rVV10, 0.33 (29%) in optB88-vdW and 0.29 (25%) in RPBE. In rev-vdW-DF2, all of them were too strong. RPBE's error is mostly that of NH₃ and two alkanes, which it binds too weakly or not at all. In rev-vdW-DF2, 7 differences between them of over 0.2 eV (0.61 on average) were 25% off, and 100% had the right sign. So rev-vdW-DF2 missed our pass mark (0.2 eV and 25%, with differences under 50% off and 85% right in sign). Trends between faces are barely tested. No measured case had a halogen, a precursor or a large ligand, or was on Mo or a compound.", "In all 26 whole reactions that were checked against tabulated enthalpies (of metal halides, carbonyls and RuO₄), all four methods put the way from the gaseous precursor to the film too far uphill, by a mean 1.6 to 1.9 eV a molecule (47% to 57% of the mean size). Their spread doesn't show this error, and how it's shared among the steps is unknown.", "That check is of clean faces. Among spectators only two values were checked, water's binding among O on Ru and CO's barrier to burning among O on Rh (with 0.44 of a layer, against the measured 0.5), and the mean absolute error was 0.18 eV (20% of the mean size) in rev-vdW-DF2, 0.33 (37%) in r²SCAN+rVV10, 0.18 (21%) in optB88-vdW and 0.27 (30%) in RPBE. These are too few for a pass.", "A lower arrangement may exist. A fragment that is no step's reactant has seldom had such a start.", "Of 161 random states and tops on covered faces, a search twice as long from another seed found one lower by over 0.1 eV for 29 (18%), by 1.12 eV at most, and only a higher one for 25. It found one for 1 of the 2 that had none.", "In 14 random cases with no spin in the narrower cells, VASP's r²SCAN+rVV10 gave the saddles' heights over their two ends within 0.008 eV of this program's on average (1.0% of their mean size), and 0.04 eV at worst."], "search": "The learned potential PET-MAD relaxed 40 starts, and then 16 changes to the lowest. Another learned potential relaxed the lowest again, with more starts. DFT relaxed 2 of the proposed structures.", "reaction": "Ti(solid) + HF(g) → TiF* + 0.5 H2(g)", "its_energy_eV": {"covered": {"rev-vdW-DF2": -1.62, "r²SCAN+rVV10": -1.83, "optB88-vdW": -1.72, "RPBE": -1.6, "range": "0.23 eV, 14% of their mean size (0.21 eV without RPBE)", "signs": "agree"}, "clean": {"rev-vdW-DF2": -1.64, "r²SCAN+rVV10": -1.76, "optB88-vdW": -1.74, "RPBE": -1.65}}, "rise_from_the_clean_face_eV": {"rev-vdW-DF2": 0.02, "r²SCAN+rVV10": -0.07, "optB88-vdW": 0.02, "RPBE": 0.04, "range": "0.11 eV, of values near zero (0.09 eV without RPBE)", "signs": "differ, but only by RPBE's"}, "in_rev-vdW-DF2": {"bonded": "Ti to 5 Al", "bonded_on_the_clean_face": "Ti to 4 Al and 1 Ti", "bonds_to_the_slab_Å": {"Ti1–Al(l)": [2.74, 2.74, 2.75, 2.75, 2.78]}, "own_bonds_Å": {"Ti1–F2": 1.79}, "bader_charge_e": 0.47, "bader_charges_e": {"Ti1": 1.13, "F2": -0.65}, "work_function_eV": {"the_layer_alone": 4.44, "with_it": 4.79}, "wavenumbers_cm-1": "58 78 156 160 205 684", "structure_Å": "Ti1 0.00 0.00 4.08; F2 0.00 0.00 5.87; Al(l) 0.00 -0.01 1.30; Al(l) -2.00 1.45 2.89; Al(l) 2.00 1.47 2.90; Al(l) 2.00 -1.46 2.89; Al(l) -1.99 -1.48 2.90"}, "doubts": ["Some of these results are doubtful; see the notes after them."], "notes_on_the_results": {"doubts": ["TiF* on the clean face has a moment, but r²SCAN+rVV10 would make the whole slab a magnet. So that method ran without spin, and its energy includes rev-vdW-DF2's change with spin, of -0.01 eV.", "TiF* on the clean face has a moment in RPBE that differs from rev-vdW-DF2's by over 2 μB, so that energy may include the slab's own magnetism."]}, "run_times": ["a search for a fragment's layers with the learned potential PET-MAD (114 atoms): 3,559 s on 16 vCPUs (AMD EPYC).", "anneals by molecular dynamics, and relaxations with a learned potential, and not DFT (108 atoms): 106 s on one shared H100.", "relaxations with a learned potential, and not DFT, 2 runs (108 to 110 atoms): 1 to 7 s each on one shared H100.", "rev-vdW-DF2 relaxation of a slab in our DFT code, 3 runs (108 to 110 atoms): 40 to 639 s each on 16 vCPUs (AMD EPYC, Intel Xeon).", "rev-vdW-DF2 single point on a slab in our DFT code, with a search for lower electronic states, 4 runs (108 to 110 atoms): 56 to 735 s each on 16 vCPUs (Intel Xeon).", "a search for a fragment's poses with the learned potential PET-MAD (110 atoms): 274 s on 16 vCPUs (Intel Xeon).", "r²SCAN+rVV10 single point on a slab in our DFT code, with a search for lower electronic states, 2 runs (108 to 110 atoms): 184 to 217 s each on 16 vCPUs (AMD EPYC).", "optB88-vdW single point on a slab in our DFT code, with a search for lower electronic states, 2 runs (108 to 110 atoms): 52 to 119 s each on 16 vCPUs (AMD EPYC, Intel Xeon).", "RPBE single point on a slab in our DFT code, with a search for lower electronic states, 2 runs (108 to 110 atoms): 67 to 77 s each on 16 vCPUs (Intel Xeon).", "rev-vdW-DF2 force constants of an adsorbate by finite differences in our DFT code (110 atoms): 275 s on 16 vCPUs (AMD EPYC)."]}